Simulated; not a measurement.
{"material": "A free film of rock salt (Fm-3m) AlN with (110) faces, 6 layers of cations thick, at its crystal's own lattice, bare", "series": ["A free film of rock salt (Fm-3m) AlN with (110) faces, at its crystal's own lattice, bare. What changes is the thickness."], "method": "Plane-wave PAW DFT in VASP 6.6.1, with static nuclei and a 600 eV cutoff, on a neutral periodic film of Al6N6 with 14 Å of vacuum and a dipole correction. It was cut from the crystal's r²SCAN+rVV10 structure (indexed on a cell of 4.030, 4.030 and 4.030 Å at 90.0°, 90.0° and 90.0°), with a face of 2.850 × 4.030 Å at 90.0°. Energies are on a 5×2 k-mesh that is shifted off Γ. Levels are on a 6×4 one with Γ, which can miss a band's edge, and so are HSE06's energies, as differences from r²SCAN+rVV10's. One-shot HSE06 is HSE06's energy and levels on r²SCAN+rVV10's orbitals, without self-consistency. There is no vibrational energy, substrate or electrode. The learned potential PET-MAD, with an electrostatic term of ours, relaxed 124 arrangements of a face on 1 cut between the layers of cations, with the inside held, and then 10 whole films. It also relaxed 6 starts made from the forms that like films take at another thickness or strain, in a smaller cell or in a like compound. With steps from PET-MAD, r²SCAN+rVV10 relaxed 1 structure. No larger cell was searched, and no other phase unless this film or a like one fell into it. Every atom was free, with no symmetry. The other functionals' values are single points on that structure and on its crystal's. By our own marks, a film keeps its phase if at most a twentieth of its middle layers' bonds break, as few are new, and as vectors they lie within 0.35 Å of the crystal's on average. A bond that moves by over 1.2 Å counts as broken.", "known_errors": ["r²SCAN+rVV10's bare surface energies, as means over Wulff shapes, against 17 measured on oxides, nearly all by calorimetry on powders: 28% off on average (our mark is 25%), and 7 are too large in size; the changes between them are 79% off (mark 50%), and 37 of 49 go the right way. This missed our marks. The measurements disagree too: monoclinic ZrO2 has 3.45 J/m² by its heat of solution (Radha et al., 2009), and 1.93 by that of adsorbing water (Drazin and Castro, 2015).", "r²SCAN+rVV10's shifts of the outer atoms, against 18 from diffraction on TiO2, Al2O3, MgO and ZnO: 64% off on average (our mark is 40%), and 12 are too large in size; 16 of 18 have the right sign. This missed our marks.", "The crystals' ionisation energies in HSE06, one-shot or self-consistent, against 9 from photoemission on oxides and GaN: 7% off on average (our mark is 10%), and 3 are too large in size; the changes between them are 71% off (mark 50%), and 24 of 27 go the right way. This missed our marks.", "A search with twice the effort, from another seed, found a lower form, by over 0.02 J/m², in 0 of 40 bare films that keep their phase. The largest gain was 0.00 J/m², or 0% of their mean surface energy.", "The records give the forms so found, but a film with no such start may have missed as much.", "In PBEsol, Quantum ESPRESSO's energies for each area differ from VASP's by 1.1% on average, in 82 of our bare films.", "On average over the 39 of our bare AlN films that had both, one-shot HSE06 differs from self-consistent HSE06 by 0.2% in the energy for each area, +0.12 eV (+1.9%) in the ionisation energy and +0.01 eV (+0.3%) in the gap."], "thickness_at_the_crystal's_density_nm": 0.85, "r²SCAN+rVV10_phase": "Of the 24 bonds that its middle has as cut, it has broken 0, and it has made 0 new. As vectors they lie 0.09 Å from the crystal's. The coordination there is 5.9. So it keeps its phase.", "energies": {"about": "The film's energy over that of its crystal, for the area of its two faces, so it's their mean.", "surface_energy_J_per_m2": {"r²SCAN+rVV10": 3.785, "r²SCAN": 3.522, "PBEsol": 3.405, "LDA": 3.569, "one-shot HSE06": 3.499, "HSE06": 3.492, "spread_as_percent_of_the_main_value": 10}, "the_compound's_usual_phase": "wurtzite (P6₃mc)", "the_film's_energy_over_that_phase's_crystal_meV_per_cation": {"r²SCAN+rVV10": 1193.5, "r²SCAN": 1172.6, "PBEsol": 1020.6, "LDA": 1040.8, "one-shot HSE06": 1150.3, "HSE06": 1147.5}, "its_own_crystal's_part_of_that_meV_per_cation": {"r²SCAN+rVV10": 289.1, "r²SCAN": 331.0, "PBEsol": 207.2, "LDA": 188.1, "one-shot HSE06": 314.4, "HSE06": 313.3}}, "r²SCAN+rVV10_stress": {"about": "The film's stress beyond its crystal's, as the mean of its two faces. It's positive where a face would shrink, and x is along the cell's first axis.", "surface_stress_N_per_m": {"xx": -8.91, "yy": 10.81, "xy": 0.01}}, "levels_eV": {"the_top's_vacuum_over_the_bottom's": {"r²SCAN+rVV10": -0.01, "r²SCAN": -0.01, "PBEsol": 0.0, "LDA": 0.0, "HSE06": -0.01}, "about_the_edges": "Against the vacuum beside each face. The film's own edges are its last filled and first empty levels, wherever in the film they lie. The crystal's edges are those of the bulk, placed by the mean potential at the middle layers' cations, so they leave out surface states and confinement.", "the_film's_own_edges": {"r²SCAN+rVV10": {"top": {"ionisation_energy": 4.76, "electron_affinity": 3.29}, "bottom": {"ionisation_energy": 4.76, "electron_affinity": 3.29}, "gap": 1.47}, "one-shot HSE06": {"top": {"ionisation_energy": 5.4, "electron_affinity": 3.13}, "bottom": {"ionisation_energy": 5.4, "electron_affinity": 3.14}, "gap": 2.26}, "HSE06": {"top": {"ionisation_energy": 5.21, "electron_affinity": 2.97}, "bottom": {"ionisation_energy": 5.22, "electron_affinity": 2.98}, "gap": 2.24}}, "the_crystal's_edges": {"r²SCAN+rVV10": {"top": {"ionisation_energy": 5.6, "electron_affinity": 0.04}, "bottom": {"ionisation_energy": 5.6, "electron_affinity": 0.04}, "gap": 5.56}, "one-shot HSE06": {"top": {"ionisation_energy": 6.15, "electron_affinity": 0.17}, "bottom": {"ionisation_energy": 6.16, "electron_affinity": 0.18}, "gap": 5.98}, "HSE06": {"top": {"ionisation_energy": 5.93, "electron_affinity": -0.14}, "bottom": {"ionisation_energy": 5.93, "electron_affinity": -0.13}, "gap": 6.07}}}, "r²SCAN+rVV10_structure": {"about": "Coordinations are Hoppe's effective ones, with their weighted bond lengths. An anion's charge is Bader's, with its hydrogens'. A face's anions are those down to 1.2 Å under its outer layer of cations.", "space_group_within_0.05_A": "Pmmn", "its_cut_leaves_two_like_faces": true, "the_crystal": {"coordination": 6.0, "bond_A": 2.015, "bader_charge_e": 2.48, "anions": ["1 N on 6 cations at 2.01 Å, -2.48 e"]}, "layers_of_cations_from_the_top": {"coordination": [3.9, 5.7, 5.9, 5.9, 5.7, 3.9], "bond_A": [1.955, 1.993, 2.012, 2.012, 1.993, 1.955], "bader_charge_e": [2.3, 2.46, 2.47, 2.47, 2.46, 2.3]}, "spacings_between_them_A": [1.188, 1.579, 1.322, 1.579, 1.188], "their_changes_from_the_crystal's_percent": [-16.6, 10.8, -7.2, 10.8, -16.6], "each_face's_anions_and_any_foreign_ones_inside": {"top": ["1 N on 4 cations at 1.97 Å, -2.27 e"], "bottom": ["1 N on 4 cations at 1.97 Å, -2.27 e"]}, "cell_A": [[2.85, 0.0, 0.0], [0.0, 4.03, 0.0], [0.0, 0.0, 21.0]], "fractional_positions": {"N": "0.9982 0.5003 0.6678; 0.4982 0.0003 0.6026; 0.9984 0.5003 0.5333; 0.4984 0.0003 0.4667; 0.9985 0.5003 0.3974; 0.4985 0.0003 0.3322", "Al": "0.9982 0.0003 0.6633; 0.4982 0.5003 0.6067; 0.9984 0.0003 0.5315; 0.4984 0.5003 0.4685; 0.9985 0.0003 0.3933; 0.4985 0.5003 0.3368"}}, "run_times": ["a crystal's r²SCAN+rVV10 relaxation in VASP, with steps from PET-MAD, 2 runs (2 to 4 atoms): 84 to 162 s each on 8 vCPUs (AMD EPYC).", "a search of the faces with the learned potential PET-MAD, 2 runs (12 atoms): 64 to 67 s each on 16 vCPUs (Intel Xeon).", "a film's r²SCAN+rVV10 relaxation in VASP, with steps from PET-MAD (12 atoms): 210 s on 8 vCPUs (AMD EPYC).", "relaxations with the learned potential PET-MAD (12 atoms): 30 s on 8 vCPUs (AMD EPYC).", "a film's single points in VASP, in r²SCAN+rVV10, r²SCAN, PBEsol and the LDA, with Bader's charges by critic2 (12 atoms): 189 s on 8 vCPUs (AMD EPYC).", "a film's one-shot HSE06 single point in VASP, after one in r²SCAN+rVV10 (12 atoms): 213 s on 8 vCPUs (AMD EPYC).", "a film's HSE06 single point in VASP, after one in r²SCAN+rVV10 (12 atoms): 303 s on 16 vCPUs (Intel Xeon).", "a crystal's single points in VASP, in r²SCAN+rVV10, r²SCAN, PBEsol and the LDA, with Bader's charges by critic2, 3 runs (2 to 4 atoms): 77 to 229 s each on 8 vCPUs (AMD EPYC).", "a crystal's one-shot HSE06 single point in VASP, after one in r²SCAN+rVV10, 3 runs (2 to 4 atoms): 55 to 73 s each on 8 vCPUs (AMD EPYC).", "a crystal's HSE06 single point in VASP, after one in r²SCAN+rVV10, 3 runs (2 to 4 atoms): 232 to 517 s each on 16 vCPUs (AMD EPYC)."]}